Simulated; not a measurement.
{"formula": "BaAg(SO4)2", "space_group": "P-1", "property": "electric field gradients and quadrupole couplings", "method": {"name": "r²SCAN", "program": "dft", "known_error": "In our tests on 74 crystals, none a known magnet or with a U, 83 quadrupole couplings lay typically 10% from the measured ones, but small ones can be far off, and in four salts with nearly degenerate d orbitals Fe's Mössbauer splittings were mostly 1.6 to 3 times too large."}, "notes": ["The gradients are for atoms at rest. Vzz is the tensor's principal value of largest size. A coupling is the size of eQVzz/h, for the isotope's tabulated quadrupole moment Q (Stone, IAEA, INDC(NDS)-0833, 2021). A site's number counts its element's sites in the structure's order.", "The gradients are those of the magnetic state, whose order, uneven filling of the orbitals or slight distortion can give a site a gradient or an asymmetry that the structure's symmetry forbids. Where it makes a site's atoms differ, the largest is given. An NQR line leaves out the hyperfine field of that order, which would split it.", "The remaining notes are on the crystal's structure and ground state.", "r²SCAN can choose the wrong magnetic order, or give one to a crystal that really has none."], "caution": "The crystal's structure or ground state is in some doubt; see the notes after the results.", "structure": {"cell": {"a": 4.922, "b": 5.02, "c": 7.963, "alpha": 87.28, "beta": 72.91, "gamma": 61.12}, "sites": [["Ag", "1a", 0, 0, 0], ["Ba", "1g", 0, 0.5, 0.5], ["S", "2i", 0.4781, 0.7736, 0.2454], ["O", "2i", 0.1926, 0.2509, 0.815], ["O", "2i", 0.2431, 0.0442, 0.179], ["O", "2i", 0.3629, 0.8302, 0.4418], ["O", "2i", 0.4929, 0.4916, 0.1918]], "relaxed_in": "r²SCAN", "starting_structure": "a calculated one from the Alexandria database"}, "values": {"sites": {"Ag": {"Vzz_1e21_V_per_m2": -14.5, "asymmetry": 0.23}, "Ba": {"Vzz_1e21_V_per_m2": 3.76, "asymmetry": 0.67, "isotope": "137Ba", "quadrupole_coupling_size_MHz": 21.5, "highest_NQR_line_MHz": 11.5}, "S": {"Vzz_1e21_V_per_m2": -1.47, "asymmetry": 0.46, "isotope": "33S", "quadrupole_coupling_size_MHz": 2.47, "highest_NQR_line_MHz": 1.28}, "O1": {"Vzz_1e21_V_per_m2": 13.5, "asymmetry": 0.51, "Vzz_axis": "towards a neighbouring S", "isotope": "17O", "quadrupole_coupling_size_MHz": 8.34, "highest_NQR_line_MHz": 2.39}, "O2": {"Vzz_1e21_V_per_m2": 13.0, "asymmetry": 0.56, "Vzz_axis": "towards a neighbouring S", "isotope": "17O", "quadrupole_coupling_size_MHz": 8.06, "highest_NQR_line_MHz": 2.29}, "O3": {"Vzz_1e21_V_per_m2": 12.7, "asymmetry": 0.08, "Vzz_axis": "towards a neighbouring S", "isotope": "17O", "quadrupole_coupling_size_MHz": 7.87, "highest_NQR_line_MHz": 2.36}, "O4": {"Vzz_1e21_V_per_m2": 12.5, "asymmetry": 0.12, "Vzz_axis": "towards a neighbouring S", "isotope": "17O", "quadrupole_coupling_size_MHz": 7.73, "highest_NQR_line_MHz": 2.31}}}, "ground_state": {"method": "r²SCAN", "program": "dft", "energy_above_hull_meV_per_atom": 25, "magnetic_order": "antiferromagnetic"}, "notes_on_the_results": {"notes": ["By Löwdin's projections, O1's p orbital along the axis of Vzz holds 1.45 electrons, and the two across it 1.77 each on average; O2's p orbital along the axis of Vzz holds 1.45 electrons, and the two across it 1.76 each on average; O3's p orbital along the axis of Vzz holds 1.45 electrons, and the two across it 1.76 each on average. These counts move charge from anions to cations, so they compare only between sites with like neighbours, and to about 0.03 electron. In our tests such counts followed large changes of a gradient, but not always those of about 10%.", "The remaining notes are on the crystal's structure and ground state.", "The crystal's relaxation began in space group R-3 with 12 atoms in the primitive cell, and didn't keep that symmetry.", "Without a U, the gap in r²SCAN of a compound with moments on an open d shell can be several times too narrow."]}, "run_times": {"this_property": ["r²SCAN single point with electric field gradients (24 atoms, 128 k-points, spin-polarised): 27 s on 16 vCPUs (AMD EPYC).", "r²SCAN single point (24 atoms, 128 k-points, spin-polarised): 35 s on 16 vCPUs (AMD EPYC).", "Together these used 17 vCPU-minutes."]}}